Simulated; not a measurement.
{"formula": "CsTb5S8", "space_group": "C2/m", "property": "band gap", "method": {"name": "HSE06, without phonons or spin–orbit coupling", "program": "our DFT code", "known_error": "In our tests on six semiconductors with 4f electrons in the core, HSE06's gap was narrower than the measured one, mostly an edge of absorption, by 0.35 eV on average and by up to 0.6."}, "notes": ["HSE06's band edges were sought on its k-mesh, at points where the ground state's bands lie at or near their edges, and where its own levels pointed to a narrower gap. So a place that symmetry doesn't fix is usually taken from those bands, and is only rough.", "Real 4f levels can lie within the gap, and absorb light below it.", "Coordinates of k are in the reciprocal axes of the conventional cell.", "The remaining notes are on the crystal's structure and ground state.", "Tb is calculated as trivalent, with its 4f electrons held in the core, so their moment and levels are left out. Its PAW file is pslibrary's, regenerated with an added f projector that was set by agreement with VASP."], "values": {"band_gap_eV": 2.98, "gap_type": "indirect", "valence_top_at": "Γ", "conduction_bottom_at": "zone-boundary point k = (1, 0, 0)", "least_direct_gap_eV": 3.11, "least_direct_gap_at": "near k = (0.73, 0, 0.1)"}, "structure": {"cell": {"a": 20.396, "b": 3.997, "c": 9.594, "beta": 103.48}, "sites": [["Cs", "2a", 0, 0, 0], ["Tb", "2d", 0, 0.5, 0.5], ["Tb", "4i", 0.1564, 0, 0.4452], ["Tb", "4i", 0.2008, 0, 0.8408], ["S", "4i", 0.0781, 0, 0.6453], ["S", "4i", 0.2736, 0, 0.3563], ["S", "4i", 0.3292, 0, 0.0008], ["S", "4i", 0.418, 0, 0.6907]], "relaxed_in": "r²SCAN+rVV10", "starting_structure": "a calculated one from the Alexandria database"}, "ground_state": {"method": "r²SCAN+rVV10", "program": "our DFT code", "energy_above_hull_meV_per_atom": 30, "band_gap_eV": 2.44, "magnetic_order_without_4f_moments": "none"}, "run_times": {"this_property": ["Our DFT code, HSE06 single point with band energies (14 atoms, 36 k-points, bands at 5 k-points): 4.2 min on 16 vCPUs (Intel Xeon)."]}}